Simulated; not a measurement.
{"fragment": "TaF5", "formula": "TaF5", "covered_by": "I*, 4 in the cell, or 2.9 a nm²", "face": "Al₃Ta(110)", "about": "Part of a network of reactions for the thermal atomic layer deposition of Al3Ta on itself. The slab was cut from the crystal at rev-vdW-DF2's lattice (a = 3.846, c = 8.550 Å), and is 8.1 Å thick, with its lowest 57% of atoms held and Al outermost. In rev-vdW-DF2 it had the lowest surface energy of 23 endings of 9 low-index faces that aren't polar, each in its smallest cell, at chemical potentials midway between those of the film's equilibria with its two neighbouring solids. In rev-vdW-DF2's tests of this slab with Cl, CO and an adatom, a finer k-mesh than the energies' moved an energy of adsorption by up to 0.01 eV (0.7%), a wider cell (where the site was the same) by 0.01 eV (0.6%), and more held layers by 0.04 eV (2.3%), where the percentages are of those energies' mean size.", "method": "Plane-wave PAW DFT in our DFT code. rev-vdW-DF2 made the structures and vibrations, from starts that learned potentials proposed, and r²SCAN+rVV10, optB88-vdW and RPBE are single points on those structures. optB88-vdW is close kin to rev-vdW-DF2, so their agreement shows little. RPBE has no dispersion, so it binds large fragments too weakly, to the slab and to each other. A star marks what is adsorbed. Energies are electronic, with no zero-point energy unless they say so. PET-MAD ran with D3 dispersion. The slab is Al66Ta18, with its lowest 48 atoms held, in a cell of 1.40 nm² by 27.5 Å, with a dipole correction. Its k-mesh is 2×2 shifted for structures and 3×3 for energies, which are extrapolated from a Gaussian smearing of 0.2 eV. Each energy had a search for lower electronic states. rev-vdW-DF2's also tested for a magnet, and the other methods have spin only where it found one. In a bond or a structure the slab's atoms are marked (s) and the layer's (l), and z is from the slab's highest atom under the layer alone. Atoms count as bonded within 1.22 times the sum of their covalent radii plus 0.1 Å, and hollows of different stacking aren't told apart. Wavenumbers are with the slab held still, so by the reduced mass the stretch of a bond to one of its atoms is too low, by up to about half where that atom is much the lighter. The layer is held still too, so the stretch of a heavy atom's bond to one of its light atoms can be several times too low. The layer's copies are spectators, and whatever the equation names is added to them. Every structure has that same count, which stay whole on the slab but are arranged anew, and its energy is taken against the layer alone, as its own search arranged it, which needn't be the lowest way. What is added can squeeze the spectators into the rest of a small cell, which can cost more than on a wide face at this coverage. Only a metal atom that is added, bare or in a complex, may bond to spectators, and not if one of its ligands is their like. Any other bond to one counts as another species, and so as another step. Whether such a layer would form, or last at a process's temperature, isn't tested here.", "the_layer_alone_in_rev-vdW-DF2": {"copies_by_their_bonds": {"I to 2 Al": 4}}, "known_errors": ["Against 9 binding energies of H, O and small molecules on Ru, Rh and Ir, derived from measurements, the mean absolute error was 0.33 eV (29% of the mean size) in rev-vdW-DF2, 0.49 (43%) in r²SCAN+rVV10, 0.33 (29%) in optB88-vdW and 0.29 (25%) in RPBE. In rev-vdW-DF2, all of them were too strong. RPBE's error is mostly that of NH₃ and two alkanes, which it binds too weakly or not at all. In rev-vdW-DF2, 7 differences between them of over 0.2 eV (0.61 on average) were 25% off, and 100% had the right sign. So rev-vdW-DF2 missed our pass mark (0.2 eV and 25%, with differences under 50% off and 85% right in sign). Trends between faces are barely tested. No measured case had a halogen, a precursor or a large ligand, or was on Mo or a compound.", "In all 26 whole reactions that were checked against tabulated enthalpies (of metal halides, carbonyls and RuO₄), all four methods put the way from the gaseous precursor to the film too far uphill, by a mean 1.6 to 1.9 eV a molecule (47% to 57% of the mean size). Their spread doesn't show this error, and how it's shared among the steps is unknown.", "That check is of clean faces. Among spectators only two values were checked, water's binding among O on Ru and CO's barrier to burning among O on Rh (with 0.44 of a layer, against the measured 0.5), and the mean absolute error was 0.18 eV (20% of the mean size) in rev-vdW-DF2, 0.33 (37%) in r²SCAN+rVV10, 0.18 (21%) in optB88-vdW and 0.27 (30%) in RPBE. These are too few for a pass.", "A lower arrangement may exist. A fragment that is no step's reactant has seldom had such a start.", "Of 161 random states and tops on covered faces, a search twice as long from another seed found one lower by over 0.1 eV for 29 (18%), by 1.12 eV at most, and only a higher one for 25. It found one for 1 of the 2 that had none.", "In 14 random cases with no spin in the narrower cells, VASP's r²SCAN+rVV10 gave the saddles' heights over their two ends within 0.008 eV of this program's on average (1.0% of their mean size), and 0.04 eV at worst."], "search": "The learned potential PET-MAD relaxed 56 starts, and then 32 changes to the lowest. The starts brought the free molecule down onto the layer or into a hole in it, or took its poses from the clean face, so a lower form may lie behind a barrier. Some were set aside, as a spectator rose out of contact with the slab (3 starts). Another learned potential relaxed the lowest again. DFT relaxed 3 of the proposed structures.", "reaction": "TaF5(g) → TaF5*", "its_energy_eV": {"covered": {"rev-vdW-DF2": -2.07, "r²SCAN+rVV10": -2.43, "optB88-vdW": -2.22, "RPBE": -0.65, "range": "1.78 eV, 97% of their mean size (0.36 eV without RPBE)", "signs": "agree"}, "clean": {"rev-vdW-DF2": -2.21, "r²SCAN+rVV10": -2.57, "optB88-vdW": -2.34, "RPBE": -0.88}}, "rise_from_the_clean_face_eV": {"rev-vdW-DF2": 0.14, "r²SCAN+rVV10": 0.14, "optB88-vdW": 0.12, "RPBE": 0.23, "range": "0.11 eV, 70% of their mean size (0.02 eV without RPBE)", "signs": "agree"}, "entrance": "PET-MAD pressed the molecule through the layer onto the slab and lifted it off in several ways, and DFT relaxed only the highest point of the lowest one or two, with the height of its centre held and springs that keep its bonds from stretching far, which can raise it. A point whose layer then moved by over 0.8 Å is passed over, so the easiest way in may be lower. It lay 3.9 Å from the slab, and at -0.14 eV against the free molecule in rev-vdW-DF2. So no clear barrier over the gas was seen, but the potential may hide one further in.", "in_rev-vdW-DF2": {"bonded": "Ta to 4 Al and 1 Ta; F to 1 Al (×4)", "bonded_on_the_clean_face": "Ta to 4 Al and 1 Ta; F to 1 Al (×4)", "bonds_to_the_slab_Å": {"Ta1–Ta(s)": [2.7], "Ta1–Al(s)": [2.99, 2.99, 3.04, 3.05], "F3–Al(s)": [1.93], "F4–Al(s)": [1.94], "F5–Al(s)": [1.8], "F6–Al(s)": [1.8]}, "own_bonds_Å": {"Ta1–F2": 1.9, "Ta1–F3": 2.06, "Ta1–F4": 2.06, "Ta1–F5": 2.21, "Ta1–F6": 2.19}, "bader_charge_e": -2.27, "bader_charges_e": {"Ta1": 1.74, "F2": -0.66, "F3": -0.82, "F4": -0.82, "F5": -0.85, "F6": -0.85}, "work_function_eV": {"the_layer_alone": 4.75, "with_it": 4.86}, "to_the_nearest_spectators_Å": ["F2–I(l) 4.09", "F5–I(l) 4.22", "F2–I(l) 4.26"], "structure_Å": "Ta1 0.00 0.00 1.44; F2 -1.78 0.02 2.10; F3 1.58 1.29 1.75; F4 1.57 -1.31 1.75; F5 -0.68 2.09 1.66; F6 -0.71 -2.06 1.67; Ta(s) 0.14 0.00 -1.26; Al(s) 1.64 -2.14 0.00; Al(s) -1.25 2.28 -0.04; Al(s) -1.25 -2.29 -0.04; Al(s) 1.65 2.12 0.00; I(l) -5.25 2.17 2.37; I(l) 0.17 6.15 2.43; I(l) -5.25 -2.44 2.39"}, "doubts": ["Some of these results are doubtful; see the notes after them."], "notes_on_the_results": {"doubts": ["In rev-vdW-DF2 1 of 3 starts of TaF5* didn't stay as they were. The lowest of those bonded to a spectator, or changed or pushed off one, 1.14 eV above the given state."]}, "run_times": ["a search for a fragment's layers with the learned potential PET-MAD (102 atoms): 1,970 s on 16 vCPUs (AMD EPYC).", "anneals by molecular dynamics, and relaxations with a learned potential, and not DFT (88 atoms): 87 s on one shared H100.", "relaxations with a learned potential, and not DFT, 2 runs (88 to 94 atoms): 1 s each on one shared H100.", "rev-vdW-DF2 relaxation of a slab in our DFT code, 7 runs (88 to 94 atoms): 58 to 375 s each on 16 vCPUs (AMD EPYC, Intel Xeon).", "rev-vdW-DF2 single point on a slab in our DFT code, with a search for lower electronic states, 5 runs (88 to 94 atoms): 23 to 728 s each on 16 vCPUs (AMD EPYC, Intel Xeon).", "a search for a fragment's poses with the learned potential PET-MAD (90 atoms): 678 s on 16 vCPUs (AMD EPYC).", "a search for a fragment's poses among spectators with the learned potential PET-MAD (94 atoms): 565 s on 16 vCPUs (AMD EPYC).", "r²SCAN+rVV10 single point on a slab in our DFT code, with a search for lower electronic states, 3 runs (88 to 94 atoms): 138 to 176 s each on 16 vCPUs (AMD EPYC).", "optB88-vdW single point on a slab in our DFT code, with a search for lower electronic states, 3 runs (88 to 94 atoms): 63 to 133 s each on 16 vCPUs (AMD EPYC, Intel Xeon).", "RPBE single point on a slab in our DFT code, with a search for lower electronic states, 3 runs (88 to 94 atoms): 36 to 145 s each on 16 vCPUs (AMD EPYC, Intel Xeon).", "rev-vdW-DF2 force constants of an adsorbate by finite differences in our DFT code (94 atoms): 1,246 s on 16 vCPUs (Intel Xeon).", "rev-vdW-DF2 relaxation with a molecule's height held in our DFT code, with the learned potential PET-MAD choosing the steps, 2 runs (94 atoms): 168 to 494 s each on 16 vCPUs (AMD EPYC, Intel Xeon)."]}